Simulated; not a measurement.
{"formula": "Ni6SnSb", "space_group": "Pmm2", "property": "relaxed structure and formation energy", "method": {"name": "r²SCAN", "program": "dft", "known_error": "On alloys and other crystals with few anions or none in our tests, it missed measured formation enthalpies by 0.05 eV per atom and volumes by 1.5% on average. Its competing phases and elements may have used any of our builds. Put on one zero, their energies agreed within 0.13 meV per atom in nine of ten, but about one magnetic run in fifty ended in another state."}, "notes": ["A learned potential took the relaxation's first steps, and DFT finished it. No distortion of lower symmetry was looked for, except any that an order of spins or orbitals brings, so the crystal may be unstable against one.", "The values with spin–orbit coupling rest on a further run, with no atom moved. All the others leave it out.", "The hull is built from a list of measured and predicted phases of these elements, in the same method. Most of those were relaxed by a learned potential and then loosely by DFT, which in a few left the potential's cell as it was.", "In our tests the cohesive energies of 22 transition metals missed by 0.4 eV per atom on average, and a compound carries its elements' errors in proportion.", "The states at the Fermi level are averaged over about 0.1 eV.", "A label such as Ni1 counts that element's sites, in the structure's order.", "The formation energy is relative to ferromagnetic fcc Ni, grey Sn and rhombohedral Sb.", "The relaxed crystal is itself among the listed phases, one from the Materials Project.", "r²SCAN puts grey tin, the reference for Sn, about 0.1 eV per atom too far below white tin, the metal (against the real difference in Mehl et al., arXiv:2010.07168). So a metal's formation energy can be about 0.1 eV too high for each Sn atom, as our fit to measured intermetallics also finds, with a wide scatter. That changes its energy above the hull only where elemental Sn is a competing phase."], "caution": "Some of these results are doubtful; see the notes after them.", "values": {"formation_energy_eV_per_atom": -0.114, "energy_above_hull_meV_per_atom": 17, "cohesive_energy_eV_per_atom": 4.33, "band_gap_eV": 0.0, "states_at_fermi_level_per_eV_per_atom": 0.63, "unenhanced_sommerfeld_coefficient_mJ_per_K2_per_mol_of_atoms": 1.48, "density_g_per_cm3": 9.82, "volume_Å3_per_atom": 12.52, "magnetic_order": "none", "formation_energy_with_spin_orbit_eV_per_atom": -0.111, "band_gap_with_spin_orbit_eV": 0.0, "states_at_fermi_level_with_spin_orbit_per_eV_per_atom": 0.63, "dimensions_of_bonding": 3, "is_polar": true, "nearest_neighbours_Å": {"Ni–Ni": 2.53, "Ni–Sb": 2.58, "Ni–Sn": 2.59}, "neighbours": {"Ni1": "8 Ni (2 at 2.53, 4 at 2.56 and 2 at 2.66 Å), 2 Sn at 2.64 Å and 2 Sb at 2.68 Å [anticuboctahedron]", "Ni2": "8 Ni (2 at 2.53, 4 at 2.57 and 2 at 2.69 Å), 2 Sb at 2.64 Å and 2 Sn at 2.69 Å [anticuboctahedron]", "Ni3": "8 Ni at 2.53 to 2.66 Å, 2 Sb at 2.58 Å and 2 Sn at 2.59 and 2.62 Å [anticuboctahedron]", "Ni4": "8 Ni at 2.53 to 2.69 Å, 2 Sb at 2.58 and 2.60 Å and 2 Sn at 2.60 Å [anticuboctahedron]", "Sn": "12 Ni at 2.59 to 2.69 Å [anticuboctahedron]", "Sb": "12 Ni at 2.58 to 2.68 Å [anticuboctahedron]"}, "shortest_distances_of_other_pairs_Å": {"Sn–Sb": 3.73}, "lowest_mixture_of_other_formulas": [{"formula": "Ni", "share_of_atoms": 0.438}, {"formula": "Ni3Sn2", "space_group": "Pnma", "share_of_atoms": 0.312, "formation_energy_eV_per_atom": -0.215, "structure_is_from": "the Materials Project"}, {"formula": "NiSb", "space_group": "P6_3/mmc", "share_of_atoms": 0.25, "formation_energy_eV_per_atom": -0.255, "structure_is_from": "the Materials Project"}], "energy_above_that_mixture_meV_per_atom": 17}, "structure": {"cell": {"a": 4.238, "b": 5.272, "c": 4.484}, "sites": [["Ni", "1a", 0, 0, 0], ["Ni", "1d", 0.5, 0.5, 0.3822], ["Ni", "2g", 0, 0.2482, 0.5165], ["Ni", "2h", 0.5, 0.2468, 0.8611], ["Sn", "1b", 0, 0.5, 0.0127], ["Sb", "1c", 0.5, 0, 0.3643]], "relaxed_in": "r²SCAN", "before_relaxation": {"source": "a calculated one from the Materials Project", "space_group": "Pmm2", "cell": {"a": 4.237, "b": 5.274, "c": 4.481}, "sites": [["Ni", "1a", 0, 0, 0], ["Ni", "1d", 0.5, 0.5, 0.3823], ["Ni", "2g", 0, 0.2479, 0.5167], ["Ni", "2h", 0.5, 0.2473, 0.8594], ["Sn", "1b", 0, 0.5, 0.0127], ["Sb", "1c", 0.5, 0, 0.3633]]}}, "notes_on_the_results": {"notes": ["Another structure of this formula, one from OQMD in space group P4/mmm, lies 5 meV per atom below the crystal, which counts as a tie, and has nearly the same volume.", "No lower state came from starting with parallel or opposed spins."]}, "run_times": {"relaxation_and_ground_state": ["r²SCAN single point, 15 runs (8 atoms): from 12 s (336 k-points, light settings) to 36 s (336 k-points, spin-polarised, light settings) on 4 vCPUs (AMD EPYC), summing to 6.2 min.", "r²SCAN relaxation (8 atoms, 360 k-points, 5 steps): 13 s on 16 vCPUs (AMD EPYC).", "r²SCAN single point with band energies (8 atoms, 480 k-points, bands at 360 k-points): 16 s on 16 vCPUs (AMD EPYC).", "r²SCAN single point with density of states (8 atoms, 216 k-points, 1,728-point k-mesh for the density of states): 38 s on 4 vCPUs (AMD EPYC).", "r²SCAN+SOC single point with density of states (8 atoms, 216 k-points, 1,728-point k-mesh for the density of states): 38 s on 16 vCPUs (AMD EPYC).", "Together these used 45 vCPU-minutes."]}}